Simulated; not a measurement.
{"formula": "ZnH2Se2O8", "space_group": "P2_1/c", "property": "band gap under pressure", "method": {"name": "r²SCAN, from cells of slightly less and more volume with the shape and atoms relaxed, at 0 K", "program": "dft", "known_error": "In our tests of r²SCAN on nine mostly stiff crystals without moments, the gap's dE/d ln V was on average 1.0 eV from the measured one and its dE/dP 7 meV per GPa, though a soft crystal's error per GPa can be many times that."}, "notes": ["The remaining notes are on the crystal's structure and ground state.", "The gap in r²SCAN is typically 20 to 30% too narrow, by our tests."], "structure": {"cell": {"a": 5.053, "b": 8.673, "c": 8.266, "beta": 118.89}, "sites": [["Zn", "2a", 0, 0, 0], ["H", "4e", 0.4277, 0.0092, 0.6429], ["Se", "4e", 0.3305, 0.6833, 0.2852], ["O", "4e", 0.0388, 0.6347, 0.3068], ["O", "4e", 0.3086, 0.5883, 0.0965], ["O", "4e", 0.3138, 0.6353, 0.7253], ["O", "4e", 0.3474, 0.1442, 0.0333]], "relaxed_in": "r²SCAN", "starting_structure": "a measured one from the Crystallography Open Database"}, "values": {"gap_slope_with_pressure_meV_per_GPa": 53.5, "gap_slope_with_log_volume_eV": -1.71, "least_direct_gap_slope_with_log_volume_eV": -1.71, "hydrostatic_bulk_modulus_GPa": 31.8}, "ground_state": {"method": "r²SCAN", "program": "dft", "energy_above_hull_meV_per_atom": 15, "band_gap_eV": 3.79, "magnetic_order": "none"}, "notes_on_the_results": {"notes": ["With 2% less and more volume (steps of 0.02 in ln V), and the shape and atoms relaxed, the pressure changes by +0.67 and −0.60 GPa, which is a bulk modulus of 31.8 GPa. Each 1% of volume changes a by 0.29%, b by 0.03% and c by 0.55%, and the angles too.", "The r²SCAN gap changes by +34 meV when squeezed and by −34 meV when stretched, so dE/d ln V is −1.71 eV and dE/dP is 53.5 meV per GPa.", "The gap stays direct, so the least direct gap has nearly the same slope."]}, "run_times": {"this_property": ["r²SCAN relaxation in a fixed cell, 9 runs (26 atoms, 120 k-points): from 17 s (2 steps) to 36 s (6 steps) on 16 vCPUs, summing to 3.9 min.", "r²SCAN single point with band energies, 3 runs (26 atoms, 36 k-points, bands at 54 k-points): 7 to 12 s each on 16 vCPUs (AMD EPYC), summing to 31 s.", "Together these used 71 vCPU-minutes."]}}